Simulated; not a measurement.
{"formula": "NaLiP2O6", "space_group": "C2/c", "property": "relaxed structure and formation energy", "method": {"name": "r²SCAN", "program": "dft", "known_error": "On oxides and halides in our tests, it missed measured formation enthalpies by 0.07 eV per atom and volumes by 1% on average. Its competing phases and elements may have used any of our builds. Put on one zero, their energies agreed within 0.13 meV per atom in nine of ten, but about one magnetic run in fifty ended in another state."}, "notes": ["A learned potential took the relaxation's first steps, and DFT finished it. No distortion of lower symmetry was looked for, except any that an order of spins or orbitals brings, so the crystal may be unstable against one.", "The hull is built from a list of measured and predicted phases of these elements, in the same method. Most of those were relaxed by a learned potential and then loosely by DFT, which in a few left the potential's cell as it was.", "A label such as O1 counts that element's sites, in the structure's order.", "The formation energy is relative to bcc Na, bcc Li, black P (measured enthalpies usually start from red P or else from white P, which lies higher) and O₂ molecules.", "Our list of phases has no other structure of this formula, so none was compared.", "The gap in r²SCAN is typically 20 to 30% too narrow, by our tests."], "structure": {"cell": {"a": 9.869, "b": 9.849, "c": 4.931, "beta": 107.35}, "sites": [["Na", "4e", 0, 0.1068, 0.25], ["Li", "4e", 0, 0.7737, 0.25], ["P", "8f", 0.2027, 0.4134, 0.2083], ["O", "8f", 0.1199, 0.2877, 0.1115], ["O", "8f", 0.1387, 0.0902, 0.6987], ["O", "8f", 0.1493, 0.4737, 0.4621]], "relaxed_in": "r²SCAN", "before_relaxation": {"source": "a calculated one from the Alexandria database", "space_group": "C2/c", "cell": {"a": 10.056, "b": 10.083, "c": 4.981, "beta": 107.45}, "sites": [["Na", "4e", 0, 0.109, 0.25], ["Li", "4e", 0, 0.7702, 0.25], ["P", "8f", 0.2046, 0.4138, 0.207], ["O", "8f", 0.1198, 0.2915, 0.1117], ["O", "8f", 0.1384, 0.0923, 0.7011], ["O", "8f", 0.1532, 0.4747, 0.4609]]}}, "values": {"formation_energy_eV_per_atom": -2.417, "energy_above_hull_meV_per_atom": 15, "cohesive_energy_eV_per_atom": 5.06, "band_gap_eV": 6.44, "gap_is_direct": false, "least_direct_gap_eV": 6.59, "density_g_per_cm3": 2.73, "volume_Å3_per_atom": 11.44, "magnetic_order": "none", "dimensions_of_bonding": 3, "is_polar": false, "nearest_neighbours_Å": {"P–O": 1.48, "Li–O": 1.92, "Na–O": 2.23}, "neighbours": {"Na": "6 O (2 at 2.23, 2 at 2.35 and 2 at 2.43 Å) [NaO₆ octahedron, angles 74 to 103°]", "Li": "4 O (2 at 1.92 and 2 at 1.99 Å) [LiO₄, with angles of 94, 95, 111 and 143°]", "P": "4 O (1 at 1.48, 1 at 1.49 and 2 at 1.61 Å)", "O1": "1 P at 1.48 Å, 1 Li at 1.92 Å and 1 Na at 2.35 Å", "O2": "1 P at 1.49 Å, 1 Li at 1.99 Å and 2 Na at 2.23 and 2.43 Å", "O3": "2 P at 1.61 Å (137° apart)"}, "shortest_distances_of_other_pairs_Å": {"Na–Li": 2.73, "Na–Na": 3.24}, "lowest_mixture_of_other_formulas": [{"formula": "NaPO3", "space_group": "P-1", "share_of_atoms": 0.5, "formation_energy_eV_per_atom": -2.407, "structure_is_from": "the Materials Project"}, {"formula": "LiPO3", "space_group": "P2/c", "share_of_atoms": 0.5, "formation_energy_eV_per_atom": -2.458}], "energy_above_that_mixture_meV_per_atom": 15}, "notes_on_the_results": {"notes": ["Through its 6 O, Na shares edges with 2 Na and 3 Li, and corners with 6 P. Through its 4 O, Li shares edges with 3 Na, and corners with 4 P. Through its 4 O, P shares corners with 3 Na, 2 Li and 2 P (P–O–P 137°).", "No moments survive from a start with parallel spins.", "The band gap is indirect, from the zone-boundary point k = (0, 1, 0) to Γ. The least direct gap lies at Γ. Here k is in the reciprocal axes of the conventional cell."]}, "run_times": {"relaxation_and_ground_state": ["The learned potential PET-MAD, first guess at the structure, which DFT may not use (20 atoms): 13 s on 4 vCPUs (AMD EPYC).", "r²SCAN single point (20 atoms, 45 k-points, spin-polarised): 17 s on 4 vCPUs (Intel Xeon).", "r²SCAN single point (20 atoms, 196 k-points): 11 s on 16 vCPUs (Intel Xeon).", "r²SCAN relaxation (20 atoms, 45 k-points, 6 steps): 5 s on 16 vCPUs (Intel Xeon).", "r²SCAN single point with band energies (20 atoms, 45 k-points, bands at 106 k-points): 13 s on 16 vCPUs (Intel Xeon).", "r²SCAN single point with band energies (20 atoms, 45 k-points, bands at 10 k-points): 10 s on 4 vCPUs (Intel Xeon).", "Together these used 10 vCPU-minutes."]}}